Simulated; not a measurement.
{"formula": "FrYbCl3", "space_group": "Pm-3m", "property": "lattice thermal conductivity", "of": {"temperature_K": 600}, "method": {"name": "the phonons' Boltzmann equation with three-phonon, four-phonon and isotope scattering, and wave-like tunnelling between branches, on forces from r²SCAN+rVV10", "program": "The DFT code, phono3py 4.13 and FourPhonon 1.3, with our own scripts for the force constants", "known_error": "In our tests near 300 K, some in PBEsol, crystals that were too anharmonic for this method or had imaginary modes came out at 0.3 to 4 times the measured value."}, "notes": ["The crystal is taken as perfectly ordered, and any mixing of its elements on one kind of site, as in a solid solution, would usually lower the conductivity, and greatly if their masses differ widely.", "Fr is taken as one isotope, and the defects that radioactive decay leaves in a real crystal, which lower its conductivity, are left out.", "Wavevectors q are in the reciprocal axes of the conventional cell.", "The vibrations are calculated without spin–orbit coupling, which can shift them with such heavy atoms.", "The remaining notes are on the crystal's structure and ground state.", "Nearly all the compounds of Fr from which the hull is built are copies of like elements' compounds, so a missing competing phase is likelier than usual.", "r²SCAN binds trivalent Yb too weakly, by about 0.6 eV for each Yb atom beyond its usual error, and divalent YbCl₂ by 0.4, in our tests against measurement.", "r²SCAN puts ytterbium's filled 4f states too high, so the real gap may be much wider than r²SCAN's.", "The ground state's two gaps alone don't show whether spin–orbit coupling has inverted the bands.", "With spin–orbit coupling a gap in r²SCAN+rVV10 is usually too narrow, unless the bands are inverted, so it needn't be nearer the real one than the gap without."], "caution": "Some of these results are doubtful; see the notes after them.", "structure": {"cell": {"a": 5.383}, "sites": [["Fr", "1a", 0, 0, 0], ["Yb", "1b", 0.5, 0.5, 0.5], ["Cl", "3c", 0, 0.5, 0.5]], "relaxed_in": "r²SCAN+rVV10", "starting_structure": "a guess, made by putting other elements into another crystal's structure, with its cell estimated from like compounds, by learned potentials and a fit to DFT's volumes"}, "values": {"conductivity_W_per_m_K": null}, "ground_state": {"method": "r²SCAN+rVV10", "program": "dft", "energy_above_hull_meV_per_atom": 0, "magnetic_order": "none"}, "notes_on_the_results": {"notes": ["The conductivity isn't settled, since in displacements as large as thermal motion's at 600 K the cubic forces are 33.5% of the harmonic ones, and we trust force constants of the lattice at rest only up to 30%. The fitted force constants give no imaginary phonon.", "Its phonons' widths are on average 26.1% of their frequencies, counting none as over 100%, where we trust this perturbation theory only up to 8%. Without four-phonon scattering, whose calculated rates are unsure once they are so high, the mean width would be 13.3%. The solution itself came to 0.41 W/(m K), as a mean over directions. That and the figures below may be far off, and count as no values. In our tests, crystals that were too anharmonic mostly came out at 0.4 to 0.9 times their measured conductivities, but CuI at 4 times. The force constants were fitted to the forces in 74 randomly displaced supercells, with Born charges found by perturbation theory with r²SCAN.", "The heat capacity is 1.32 MJ/(m³ K). In displacements as large as classical thermal motion's, the cubic forces are 34% of the harmonic ones. The strongest bonds set that figure, which says little of a loosely held atom. Over all the modes, most of which carry little heat, the phonons' widths are on average 26.1% of their frequencies, and would be 13.3% without four-phonon scattering. Four-phonon collisions make 45% of the scattering of those that carry the heat.", "Half of the heat is carried by phonons below 52 cm⁻¹, and nine tenths below 95, in a spectrum that reaches 280 and whose widest gap runs from 127 to 236. Half is carried by free paths of over 1.8 nm, in modes that hold 3.1% of the heat capacity. Half is carried by phonons that are faster than 1.9 km/s, and half by those that live longer than 1.1 ps. These medians follow whichever modes still carry the heat, so more scattering can raise them.", "By frequency, in steps of 20 cm⁻¹ from zero, the shares of the heat are 18, 18, 24, 11, 22 and 7%, with 1% above 120. By branch, counted from the lowest at each wavevector, the first 6 carry 12, 12, 13, 10, 15 and 6%, and the other 9 together 32%.", "These are the 8 modes with the largest shares of the heat on this mesh of 2,197 wavevectors, each with its number of equivalent wavevectors, its frequency, speed and lifetime, and their joint share: branch 3 at q = (1/13, 0, 0), ×6, 17 cm⁻¹, 3.1 km/s, 9.4 ps, 4.6%; branch 3 at q = (1/13, 1/13, 0), ×12, 20 cm⁻¹, 2.7 km/s, 6.1 ps, 3.8%; branch 5 at q = (6/13, 5/13, 1/13), ×48, 52 cm⁻¹, 2.1 km/s, 3.0 ps, 3.0%; branch 2 at q = (1/13, 1/13, 0), ×12, 15 cm⁻¹, 2.0 km/s, 7.5 ps, 2.5%; branch 7 at q = (6/13, 5/13, 3/13), ×48, 81 cm⁻¹, 2.9 km/s, 1.1 ps, 2.2%; branch 7 at q = (6/13, 5/13, 4/13), ×48, 94 cm⁻¹, 2.5 km/s, 1.3 ps, 1.9%; branch 1 at q = (1/13, 1/13, 0), ×12, 10 cm⁻¹, 1.5 km/s, 9.7 ps, 1.8%; branch 2 at q = (2/13, 1/13, 0), ×24, 20 cm⁻¹, 1.9 km/s, 3.9 ps, 1.8%. The modes nearest Γ also stand for the longer waves that the mesh misses, so their shares, and those of the lowest frequencies, depend on the mesh. The four-phonon rates are sampled at random, so the lifetime and share of a mode that is scattered mostly that way can be far off.", "It would be 73% higher without four-phonon scattering, the same with one isotope of each element, and 1% lower by relaxation times, which treat every collision as resisting the flow. Tunnelling between modes gives 33% of it, or 0.13 W/(m K), which is left out of the shares of the heat above. Our own correction for the longest sound waves, which phono3py's mesh samples poorly, gives 5% of the conductivity. In grains of 100 nm, whose walls scatter every phonon, it is 0.39 W/(m K), or 95% as much. That includes 0.13 W/(m K) of tunnelling, which was calculated again with the walls' scattering added to the modes' widths. Of the heat in those grains, tunnelling aside, half is carried below 53 cm⁻¹ and nine tenths below 96, and the lowest three branches carry 34%. Tunnelling isn't calculated again for the mean values without four-phonon scattering and with one isotope of each element, but is held at 0.13 W/(m K).", "By the fitted force constants, the lowest optical mode at Γ is 46 cm⁻¹, with 53% of its kinetic energy on Fr and 38% on Yb; and the lowest mode of the waves that double the cell, at X, is 34 cm⁻¹, moving the atoms mostly across the wavevector, with 99% of its kinetic energy on Fr. Under 40 cm⁻¹ the fit can be off by tens of cm⁻¹, and can hide a weak instability. A mode can be low because its atoms are heavy, so these shares needn't show which atom is held most loosely.", "At 600 K its phonons are strongly damped. Heat then also shifts their frequencies, which is left out, and can change the value by a third or more.", "A separate calculation of its harmonic spectrum, by frozen waves, found no imaginary mode at its own wavevectors.", "The remaining notes are on the crystal's structure and ground state.", "The crystal's relaxation began in space group I4/mcm with 10 atoms in the primitive cell, and ended within 0.03 Å of the higher symmetry of space group Pm-3m."]}, "run_times": {"this_property": ["Drawing of randomly displaced supercells: 1 s on 4 vCPUs (AMD EPYC).", "r²SCAN+rVV10 single point, 56 runs: from 37 s (20 atoms, 18 k-points) to 12 min (30 atoms, 12 k-points) on 16 vCPUs, summing to 1.7 h.", "r²SCAN+rVV10 single point, 22 runs: from 1.9 min (20 atoms, 12 k-points) to 6.6 min (30 atoms, 6 k-points) on 4 vCPUs (AMD EPYC), summing to 62 min.", "r²SCAN DFPT permittivity and Born charges with their ground state (5 atoms, 128 k-points, 128-point k-mesh for the field's response in a reduced basis, 768-point k-mesh for the sum of the electric susceptibility): 46 s on 4 vCPUs (AMD EPYC).", "phono3py and FourPhonon, phonon Boltzmann transport with three-phonon scattering and randomly sampled four-phonon processes, after a fit of force constants to given forces (5 atoms, 2,197 three-phonon q-points): 65 s on 16 vCPUs (AMD EPYC).", "Together these used 32 vCPU-hours."]}}